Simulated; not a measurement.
{"formula": "Sr3ZnIn", "space_group": "Cmcm", "property": "electric field gradients and quadrupole couplings", "method": {"name": "r²SCAN", "program": "dft", "known_error": "In our tests on 74 crystals, 83 quadrupole couplings of various elements lay typically 10% from the measured ones, and within 25% four times in five, though small ones can be far off."}, "notes": ["The gradients are for atoms at rest. Vzz is the tensor's principal value of largest size. A coupling is the size of eQVzz/h, for the isotope's tabulated quadrupole moment Q (Stone, IAEA, INDC(NDS)-0833, 2021). A site's number counts its element's sites in the structure's order.", "Spin–orbit coupling is left out, which can move the gradients at and beside In. In our tests it moved some heavy elements' by next to nothing, and Bi's in Bi₂Se₃ by over half."], "caution": "Some of these results are doubtful; see the notes after them.", "values": {"sites": {"Sr1": {"Vzz_1e21_V_per_m2": -2.29, "asymmetry": 0.12, "isotope": "87Sr", "quadrupole_coupling_size_MHz": 16.9, "highest_NQR_line_MHz": 2.81}, "Sr2": {"Vzz_1e21_V_per_m2": 1.29, "asymmetry": 0.02, "isotope": "87Sr", "quadrupole_coupling_size_MHz": 9.51, "highest_NQR_line_MHz": 1.58}, "Sr3": {"Vzz_1e21_V_per_m2": 1.81, "asymmetry": 0.97, "isotope": "87Sr", "quadrupole_coupling_size_MHz": 13.4, "highest_NQR_line_MHz": 2.05}, "Zn": {"Vzz_1e21_V_per_m2": -0.33, "asymmetry": 0.08, "isotope": "67Zn", "quadrupole_coupling_size_MHz": 0.987, "highest_NQR_line_MHz": 0.296}, "In": {"Vzz_1e21_V_per_m2": 2.54, "asymmetry": 0.26, "Vzz_axis": "along b", "isotope": "115In", "quadrupole_coupling_size_MHz": 47.4, "highest_NQR_line_MHz": 7.86}}}, "structure": {"cell": {"a": 5.713, "b": 22.281, "c": 5.712}, "sites": [["Sr", "4c", 0, 0.0764, 0.25], ["Sr", "4c", 0, 0.2494, 0.25], ["Sr", "4c", 0, 0.4222, 0.25], ["Zn", "4c", 0, 0.6605, 0.25], ["In", "4c", 0, 0.8397, 0.25]], "relaxed_in": "r²SCAN", "starting_structure": "a calculated one from the Alexandria database"}, "ground_state": {"method": "r²SCAN", "program": "dft", "energy_above_hull_meV_per_atom": 40, "magnetic_order": "none"}, "notes_on_the_results": {"notes": ["By Löwdin's projections, In's p orbital along the axis of Vzz holds 0.87 electrons, and the two across it 0.87 each on average. These counts move charge from anions to cations, so they compare only between sites with like neighbours, and to about 0.03 electron. In our tests an imbalance of under 0.2 electron followed the gradient poorly.", "At Sr1, Sr2, Sr3 and Zn, a coarser mesh of k-points may change the gradient by up to a quarter, or by 0.04 × 10²¹ V/m² where it is small.", "Where the asymmetry is near 1, Vzz's sign and axis say little."]}, "run_times": {"this_property": ["r²SCAN single point with electric field gradients, 2 runs (10 atoms): 18 s (512 k-points) and 25 s (1,188 k-points) on 16 vCPUs (AMD EPYC).", "r²SCAN single point (10 atoms, 280 k-points): 46 s on 4 vCPUs (AMD EPYC).", "Together these used 15 vCPU-minutes."]}}